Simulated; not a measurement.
{"series": "dissociative adsorption, as the cover of the other sites changes (reaction: H₂Se(g) → SeH* + H*; crystal: Si; face: (001)-2×1; at neighbouring atoms of two dimers in one row (bare Si and bare Si))", "what_changes": "the cover of the other sites", "about": "These values are gathered from the members' own records, and the series may have further members that aren't given here. A pair of members is compared in the methods that have both. The methods disagree on it if two put it in opposite orders, each by more than any stated margin, and it's otherwise too close to tell if one is within that margin. Signs are counted likewise. A percentage is null where the mean size is within the margin. Agreement between methods doesn't show that they're right.", "quantities": [{"quantity": "the reaction energy, in eV", "methods_and_checks": ["Plane-wave PAW DFT on slabs in the DFT code, with no zero-point terms. A learned potential proposed the structures, r²SCAN+rVV10 converged them, and any other method is a single point on those. This sort of step missed our check against measurements. Against 3 measured activation energies of hydrides' and HCl's sticking on Si(001) and Ge(001), with zero-point terms added and the lowest of our mechanisms for each, r²SCAN+rVV10 was off by 0.33 eV on average (98% of their mean size), and too low in each. On the same structures the error was 0.26 eV (77%) in HSE06-D3(BJ), 0.21 eV (62%) in rev-vdW-DF2, 0.19 eV (57%) in RPBE. An apparent activation energy of sticking is only a rough measure of the saddle's energy from the gas. RPBE has no dispersion term, so can put a state that dispersion binds, as it does a large adsorbed molecule, far too high. The methods' agreement is therefore also counted without it."], "members": [{"member": "H", "r²SCAN+rVV10": -2.97, "HSE06-D3(BJ)": -3.06, "rev-vdW-DF2": -2.92, "RPBE": -2.52, "ωB97M-V": -3.32}, {"member": "none", "note": "Its own record lists a doubt.", "r²SCAN+rVV10": -2.64, "HSE06-D3(BJ)": -2.61, "rev-vdW-DF2": -2.21, "RPBE": -1.82}], "agreement": {"margin": 0.03, "all methods but RPBE": {"on_each_member's_sign": {"agree": 2, "disagree": 0}, "on_each_pair's_order": {"agree": 1, "disagree": 0}}, "all methods": {"on_each_member's_sign": {"agree": 2, "disagree": 0}, "on_each_pair's_order": {"agree": 1, "disagree": 0}}, "HSE06-D3(BJ) against r²SCAN+rVV10": {"on_each_member's_sign": {"agree": 2, "disagree": 0}, "on_each_pair's_order": {"agree": 1, "disagree": 0}, "mean_difference": -0.03, "mean_absolute_difference_as_percent_of_the_mean_size": 2.1, "mean_absolute_difference_in_changes_between_members_as_percent_of_their_mean_size": 36.4}, "rev-vdW-DF2 against r²SCAN+rVV10": {"on_each_member's_sign": {"agree": 2, "disagree": 0}, "on_each_pair's_order": {"agree": 1, "disagree": 0}, "mean_difference": 0.24, "mean_absolute_difference_as_percent_of_the_mean_size": 8.6, "mean_absolute_difference_in_changes_between_members_as_percent_of_their_mean_size": 115.2}, "RPBE against r²SCAN+rVV10": {"on_each_member's_sign": {"agree": 2, "disagree": 0}, "on_each_pair's_order": {"agree": 1, "disagree": 0}, "mean_difference": 0.635, "mean_absolute_difference_as_percent_of_the_mean_size": 22.6, "mean_absolute_difference_in_changes_between_members_as_percent_of_their_mean_size": 112.1}}}]}